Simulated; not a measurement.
{"formula": "LiDyO2", "space_group": "Pnma", "property": "lattice thermal conductivity", "of": {"temperature_K": 600}, "method": {"name": "the phonons' Boltzmann equation with three-phonon, four-phonon and isotope scattering, and wave-like tunnelling between branches, on forces from r²SCAN", "program": "Our DFT code, phono3py 4.13 and FourPhonon 1.3, with our own scripts for the force constants", "known_error": "In our tests near 300 K, some in PBEsol, crystals that were too anharmonic for this method or had imaginary modes came out at 0.3 to 4 times the measured value."}, "notes": ["The crystal is taken as perfectly ordered, and any mixing of its elements on one kind of site, as in a solid solution, would usually lower the conductivity, and greatly if their masses differ widely.", "Wavevectors q are in the reciprocal axes of the conventional cell.", "Our tests of these vibrations against measurement had no crystal with a partly filled 4f shell in the core.", "The remaining notes are on the crystal's structure and ground state.", "Dy is calculated as trivalent, with its 4f electrons held in the core, so their moment and levels are left out. Its PAW file is pslibrary's, regenerated with an added f projector that was set by agreement with VASP.", "The gap in r²SCAN is usually too narrow, but the 4f levels that are left out, above all Pr's and Tb's, can really lie inside a wide gap, and make the real one narrower still."], "caution": "Some of these results are doubtful; see the notes after them.", "structure": {"cell": {"a": 11.147, "b": 3.366, "c": 5.266}, "sites": [["Li", "4c", 0.0665, 0.25, 0.0962], ["Dy", "4c", 0.3597, 0.25, 0.0457], ["O", "4c", 0.0266, 0.25, 0.7421], ["O", "4c", 0.2049, 0.25, 0.3056]], "relaxed_in": "r²SCAN", "starting_structure": "a calculated one from the Materials Project"}, "values": {"conductivity_W_per_m_K": null}, "ground_state": {"method": "r²SCAN", "program": "our DFT code", "energy_above_hull_meV_per_atom": 0, "magnetic_order_without_4f_moments": "none"}, "notes_on_the_results": {"notes": ["The conductivity isn't settled, since at 600 K the calculated widths of its phonons are on average 9.1% of their frequencies, and we trust this perturbation theory only up to 8%. The fitted force constants give no imaginary phonon.", "The solution itself came to 3.05 W/(m K), as a mean over directions. That and the figures below may be far off, and count as no values. In our tests, crystals that were too anharmonic mostly came out at 0.4 to 0.9 times their measured conductivities, but CuI at 4 times. The force constants were fitted to the forces in 86 randomly displaced supercells, with Born charges found by perturbation theory in our DFT code with r²SCAN.", "By direction, the solution came to 3.20 W/(m K) along a, 3.51 along b and 2.45 along c.", "The heat capacity is 3.14 MJ/(m³ K). In displacements as large as classical thermal motion's, the cubic forces are 24% of the harmonic ones. The strongest bonds set that figure, which says little of a loosely held atom. Over all the modes, most of which carry little heat, the phonons' widths are on average 9.1% of their frequencies. Four-phonon collisions make 15% of the scattering of those that carry the heat.", "Half of the heat is carried by phonons below 54 cm⁻¹, and nine tenths below 172, in a spectrum that reaches 706. Half is carried by free paths of over 17 nm, in modes that hold 0.47% of the heat capacity. Half is carried by phonons that are faster than 2.9 km/s, and half by those that live longer than 5.2 ps. These medians follow whichever modes still carry the heat, so more scattering can raise them.", "By frequency, in steps of 50 cm⁻¹ from zero, the shares of the heat are 44, 30, 13, 5, 1, 1, 1 and 1%, with 5% above 400. By branch, counted from the lowest at each wavevector, the first 6 carry 15, 24, 21, 6, 8 and 2%, and the other 42 together 23%.", "These are the 8 modes with the largest shares of the heat on this mesh of 585 wavevectors, each with its number of equivalent wavevectors, its frequency, speed and lifetime, and their joint share: branch 3 at q = (1/5, 0, 0), ×2, 35 cm⁻¹, 5.8 km/s, 44 ps, 6.5%; branch 2 at q = (1/5, 0, 1/9), ×4, 28 cm⁻¹, 2.9 km/s, 63 ps, 4.8%; branch 3 at q = (0, 0, 1/9), ×2, 38 cm⁻¹, 5.3 km/s, 22 ps, 3.4%; branch 2 at q = (1/5, 1/13, 0), ×4, 33 cm⁻¹, 3.4 km/s, 25 ps, 2.8%; branch 1 at q = (1/5, 0, 0), ×2, 16 cm⁻¹, 2.6 km/s, 85 ps, 2.6%; branch 2 at q = (1/5, 0, 0), ×2, 21 cm⁻¹, 3.4 km/s, 39 ps, 2.0%; branch 3 at q = (1/5, 0, 1/9), ×4, 53 cm⁻¹, 5.3 km/s, 7.9 ps, 2.0%; branch 2 at q = (0, 1/13, 1/9), ×4, 33 cm⁻¹, 3.1 km/s, 21 ps, 1.9%. The modes nearest Γ also stand for the longer waves that the mesh misses, so their shares, and those of the lowest frequencies, depend on the mesh. The four-phonon rates are sampled at random, so the lifetime and share of a mode that is scattered mostly that way can be far off.", "It would be 15% higher without four-phonon scattering, the same with one isotope of each element, and the same by relaxation times. Tunnelling between modes gives 20% of it, or 0.61 W/(m K), which is left out of the shares of the heat above. Our own correction for the longest sound waves, which phono3py's mesh samples poorly, gives 12% of the conductivity. In grains of 100 nm, whose walls scatter every phonon, it is 2.38 W/(m K), or 78% as much. That includes 0.61 W/(m K) of tunnelling, which was calculated again with the walls' scattering added to the modes' widths. Of the heat in those grains, tunnelling aside, half is carried below 76 cm⁻¹ and nine tenths below 295, and the lowest three branches carry 48%. With tunnelling, the conductivity within such a grain is 2.15 W/(m K) along a, 3.12 along b and 1.86 along c. Tunnelling isn't calculated again for the mean values without four-phonon scattering and with one isotope of each element, but is held at 0.61 W/(m K).", "By the fitted force constants, the lowest optical mode at Γ is 57 cm⁻¹, moving the atoms mostly along b, with 83% of its kinetic energy on Dy and 11% on O; and the lowest mode of the waves that double the cell, at q = (1/2, 0, 0), is 38 cm⁻¹, moving the atoms mostly along b, with 82% of its kinetic energy on Dy and 14% on O. Under 40 cm⁻¹ the fit can be off by tens of cm⁻¹, and can hide a weak instability. A mode can be low because its atoms are heavy, so these shares needn't show which atom is held most loosely.", "At 600 K its phonons are strongly damped. Heat then also shifts their frequencies, which is left out, and can change the value by a third or more. The 4f levels of Dy, which scatter phonons and hold heat in a real crystal, are left out.", "A separate calculation of its harmonic spectrum, by frozen waves, found no imaginary mode at its own wavevectors.", "The remaining notes are on the crystal's structure and ground state.", "Learned potentials relaxed some other structures of this formula and put them higher, and DFT didn't calculate them, so one may still be lower."]}, "run_times": {"this_property": ["Drawing of randomly displaced supercells: 1 s on 4 vCPUs (Intel Xeon).", "Our DFT code, r²SCAN single point, 64 runs: from 8 s (80 atoms, 4 k-points) to 21 s (80 atoms, 8 k-points) on 16 vCPUs (AMD EPYC), summing to 13 min.", "Our DFT code, r²SCAN single point, 26 runs: from 14 s to 25 s (both of those: 48 atoms, 2×2×2 k-mesh) on 4 vCPUs (AMD EPYC), summing to 8.9 min.", "Our DFT code, r²SCAN DFPT permittivity and Born charges with their ground state (16 atoms, 48 k-points, 192-point k-mesh for the field's response in a reduced basis, 448-point k-mesh for the sum of the electric susceptibility): 67 s on 16 vCPUs (AMD EPYC).", "phono3py and FourPhonon, phonon Boltzmann transport with three-phonon scattering and randomly sampled four-phonon processes, after a fit of force constants to given forces (16 atoms, 585 three-phonon q-points): 5.4 min on 16 vCPUs (AMD EPYC).", "Together these used 5.8 vCPU-hours."]}}